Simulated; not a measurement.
{"material": "amorphous SiO₂/largely crystalline HfO₂ with an oxide layer of U", "family": "dipole layers between amorphous silica and largely crystalline hafnia", "design": {"dopant": "U", "codopant": null, "share": 50}, "added_cations_1e14_per_cm2": {"U": 7.26}, "method": "Learned potentials made this structure. NEP89 quenched the two films, and PET-MAD relaxed them, and then, with every mass set to 25 u, melted the middle of the stack at 5000 K, held it at 3200 K for 4.5 ps, cooled it to 1400 K in 9 ps and then to 100 K, and relaxed it. r²SCAN at 500 eV (PAW, Γ point, dipole correction) then relaxed it for up to 12 steps, towards 0.12 eV/Å. Atoms tagged 0 stayed where the potentials put them, and those tagged 2 moved as one body. The undoped stacks' and crystalline oxides' values were calculated beforehand in the DFT code, with the same PAW files. A threshold shift is the vacuum step of a blank, which is the same stack with a layer of HfO₂, less this stack's.", "check_against_measurements": "This method missed its check: for six elements, differences between mean shifts were 0.32 V off, where 0.25 was allowed and predicting no change gives 0.44. That supports a large change's direction, and not its size. The other quantities are unchecked. No measured shift was compared for U.", "limits": "There is no silicon channel, gate metal or fixed charge, and the layer was put at the interface by hand. The potentials have no explicit long-range electrostatics. PET-MAD's energies favour large dipoles more than r²SCAN's do, so it probably exaggerates differences between layers. The slab's free faces can set its gap. The melt's height is fixed by an assumed volume for each oxide, which the added thickness mostly repeats.", "note": "This is one small glass. Its step scatters from glass to glass by 0.6 to 1.2 V, depending on the layer, so only the mean of many is a prediction. A state's shares are as the DFT code divides it among the atoms, and another division would give other shares.", "zero_of_the_shifts": "The blank only adds HfO₂ to HfO₂, which should shift nothing, yet its vacuum step lies 0.26 ± 0.05 V from that of the stack with no layer, for an unknown cause. So the zero of these shifts is unsure by about that much, and those from the blank were mostly more negative than the measured ones.", "threshold_shift_of_all_cells_V": {"mean": -0.264, "standard_error": 0.067, "cells": 119, "mean_from_the_stack_with_no_layer": -0.005}, "r2SCAN": {"vacuum_step_hafnia_less_silica_eV": -0.662, "slab_gap_eV": 1.184, "highest_filled_state_shares": {"O": 0.96, "Si": 0.0, "Hf": 0.04, "U": 0.0}, "lowest_empty_state_shares": {"O": 0.08, "Si": 0.0, "Hf": 0.0, "U": 0.92}, "threshold_shift_V": -1.168, "largest_force_left_eV_per_angstrom": 0.45, "dopants": {"U": {"effective_coordination_number": 3.85, "oxygen_bond_angstrom": 1.963, "share_of_its_oxygens_on_Si": 0.23, "share_of_its_oxygens_on_Hf": 0.4}}, "Si_O_Si_bridges": 42, "oxygens_on_one_Si": 12, "O_O_bonds": 0}, "structure_from_the_learned_potentials": {"cell_angstrom": [10.5, 10.5, 30.0], "elements": "O O Si O O Si O O O O Si Si O Si O O Si Si Si O Si O O O Si Si O O O O Si Si O O O O Si O O O O O Si O Si Si O Si O O O O Si O O O O O O O O Si O Si Si Si O O Si O O O O O Hf O O O O O O Hf Hf Hf Hf O Hf Hf O O O O O O O Hf O Hf O O O O O O Hf O Hf Hf O O Hf O Hf O O O O O Hf Hf Hf O O Hf O O O Hf O O O Hf Hf O O Hf O O O O Hf Hf O O O O U O O U U O U O O O O U O O O U O O O O O O O O O O U U O O", "tags": "10011100110111100111001010010100011010000001010000110001011001111111010121122121211112211111222221211221122211222122111111112222111221221211222211111111111111111111111111111111", "positions_angstrom": [[8.867, 3.28, 12.165], [4.109, 6.675, 7.139], [1.584, 4.051, 7.662], [8.332, 7.404, 11.26], [6.198, 6.22, 11.095], [1.009, 4.568, 10.661], [2.352, 7.379, 5.386], [8.678, 5.124, 7.279], [2.698, 1.267, 9.92], [8.892, 3.312, 9.39], [1.629, 8.667, 6.106], [6.849, 7.456, 11.873], [6.868, 4.022, 14.033], [1.286, 8.218, 9.283], [1.965, 7.113, 14.731], [1.655, 8.47, 7.732], [7.398, 9.168, 8.195], [6.714, 0.362, 18.02], [8.324, 0.16, 10.844], [2.28, 2.075, 13.135], [3.836, 0.393, 5.964], [2.869, 3.189, 7.194], [3.755, 7.539, 11.648], [0.127, 3.354, 7.498], [3.062, 6.3, 10.891], [7.943, 5.652, 5.915], [7.91, 9.407, 5.095], [0.232, 7.303, 12.339], [6.96, 10.434, 7.275], [2.266, 7.007, 9.684], [5.672, 6.67, 7.558], [6.789, 10.482, 5.654], [5.194, 10.15, 5.414], [1.461, 9.529, 10.212], [5.974, 8.81, 11.55], [5.534, 3.272, 6.32], [9.857, 6.993, 11.024], [0.074, 8.82, 5.618], [6.182, 8.06, 8.254], [6.534, 6.389, 6.227], [7.602, 4.289, 5.043], [2.514, 9.981, 5.712], [3.943, 3.288, 5.964], [4.237, 9.551, 9.708], [9.007, 8.393, 5.821], [4.377, 9.013, 11.275], [3.984, 0.674, 7.569], [2.973, 6.073, 6.133], [8.116, 2.613, 6.946], [3.692, 1.853, 5.21], [0.586, 4.162, 14.924], [1.707, 4.39, 9.23], [9.042, 3.619, 7.793], [3.614, 4.779, 5.31], [7.008, 1.477, 5.01], [4.983, 0.936, 15.028], [8.846, 6.849, 5.268], [10.124, 5.408, 10.66], [4.645, 5.486, 14.138], [8.65, 8.45, 7.419], [5.913, 5.393, 8.527], [4.023, 0.584, 9.178], [9.704, 1.069, 10.617], [9.47, 2.718, 10.795], [5.944, 2.221, 10.984], [5.648, 5.119, 10.101], [10.281, 7.752, 9.638], [6.272, 3.709, 10.483], [7.038, 2.917, 5.78], [7.906, 9.738, 9.598], [1.665, 5.462, 6.884], [7.32, 1.393, 11.03], [0.416, 6.036, 24.984], [4.31, 2.492, 21.319], [9.06, 4.361, 20.375], [8.056, 7.777, 22.975], [5.336, 0.782, 23.17], [2.482, 0.687, 18.452], [8.101, 2.526, 24.93], [4.073, 8.33, 18.894], [0.411, 2.536, 24.989], [5.417, 4.026, 20.698], [0.369, 7.304, 18.506], [8.399, 0.833, 20.892], [9.002, 3.469, 14.155], [0.409, 9.539, 24.99], [6.808, 4.277, 24.557], [7.396, 3.461, 17.672], [4.717, 3.829, 18.902], [0.094, 0.81, 19.877], [4.076, 9.523, 21.336], [9.258, 3.08, 18.556], [8.056, 4.275, 22.972], [8.1, 9.522, 24.936], [5.335, 4.282, 23.167], [1.558, 7.787, 24.561], [0.086, 0.784, 23.173], [8.113, 7.993, 20.799], [2.806, 7.793, 22.974], [9.168, 5.663, 14.018], [5.274, 0.578, 18.798], [8.056, 0.774, 22.977], [5.335, 7.785, 23.169], [2.032, 4.734, 17.579], [5.226, 0.657, 20.813], [0.084, 7.787, 23.174], [4.22, 2.533, 23.456], [6.807, 7.778, 24.56], [6.811, 7.21, 13.47], [9.028, 6.162, 21.294], [1.556, 0.787, 24.564], [8.105, 6.021, 24.93], [9.472, 2.531, 23.459], [0.783, 2.367, 16.96], [5.659, 2.53, 24.984], [2.852, 9.538, 24.935], [1.725, 7.336, 19.979], [7.221, 4.442, 19.563], [3.444, 7.664, 20.749], [3.901, 4.442, 17.217], [0.077, 4.332, 17.281], [10.499, 6.341, 16.676], [9.302, 9.564, 21.394], [5.785, 7.689, 18.003], [2.807, 4.285, 22.971], [2.857, 6.037, 24.925], [2.854, 2.54, 24.933], [9.474, 6.031, 23.458], [7.135, 6.829, 16.4], [8.145, 0.474, 18.852], [4.404, 5.9, 21.199], [9.47, 9.534, 23.462], [6.805, 0.777, 24.562], [6.816, 9.906, 20.918], [5.663, 6.031, 24.981], [4.224, 6.034, 23.453], [2.019, 5.315, 11.701], [0.086, 4.282, 23.173], [7.775, 1.728, 14.28], [6.585, 7.279, 19.698], [1.561, 4.284, 24.559], [4.219, 9.534, 23.46], [5.658, 9.53, 24.988], [2.806, 0.791, 22.978], [3.559, 10.124, 12.105], [6.841, 1.666, 17.047], [6.039, 6.102, 15.072], [6.719, 2.113, 20.752], [7.384, 9.655, 14.843], [1.677, 2.276, 15.032], [3.215, 9.918, 17.374], [8.683, 3.963, 16.231], [8.982, 10.252, 14.245], [5.174, 1.534, 9.742], [5.927, 4.101, 16.389], [4.089, 8.797, 16.275], [8.515, 9.867, 12.206], [1.713, 0.606, 11.553], [9.375, 2.617, 21.337], [10.297, 5.317, 19.077], [1.101, 9.114, 17.756], [5.776, 2.466, 14.542], [9.259, 8.127, 19.142], [0.66, 10.379, 12.882], [6.582, 9.394, 17.424], [3.543, 3.152, 15.643], [9.969, 8.618, 14.688], [9.612, 0.243, 16.48], [10.25, 1.803, 14.35], [0.592, 3.035, 11.029], [5.293, 2.229, 12.451], [4.669, 6.27, 16.994], [10.377, 0.562, 18.107], [0.305, 6.567, 14.391], [4.061, 5.192, 10.298], [2.23, 0.452, 15.735]]}, "structure_after_r2SCAN": {"cell_angstrom": [10.5, 10.5, 30.0], "elements": "O O Si O O Si O O O O Si Si O Si O O Si Si Si O Si O O O Si Si O O O O Si Si O O O O Si O O O O O Si O Si Si O Si O O O O Si O O O O O O O O Si O Si Si Si O O Si O O O O O Hf O O O O O O Hf Hf Hf Hf O Hf Hf O O O O O O O Hf O Hf O O O O O O Hf O Hf Hf O O Hf O Hf O O O O O Hf Hf Hf O O Hf O O O Hf O O O Hf Hf O O Hf O O O O Hf Hf O O O O U O O U U O U O O O O U O O O U O O O O O O O O O O U U O O", "tags": "10011100110111100111001010010100011010000001010000110001011001111111010121122121211112211111222221211221122211222122111111112222111221221211222211111111111111111111111111111111", "positions_angstrom": [[8.847, 3.282, 12.145], [4.109, 6.675, 7.139], [1.584, 4.051, 7.662], [8.245, 7.368, 11.09], [6.128, 6.152, 11.132], [0.971, 4.553, 10.623], [2.352, 7.379, 5.386], [8.678, 5.124, 7.279], [2.591, 1.22, 9.825], [8.843, 3.294, 9.376], [1.629, 8.667, 6.106], [6.794, 7.456, 11.778], [6.89, 3.972, 13.975], [1.229, 8.196, 9.252], [1.928, 7.176, 14.469], [1.655, 8.47, 7.732], [7.398, 9.168, 8.195], [6.926, 0.443, 17.753], [8.284, 0.169, 10.821], [2.216, 2.045, 12.988], [3.836, 0.393, 5.964], [2.869, 3.189, 7.194], [3.676, 7.524, 11.649], [0.127, 3.354, 7.498], [2.997, 6.288, 10.882], [7.943, 5.652, 5.915], [7.91, 9.407, 5.095], [0.159, 7.317, 12.182], [6.96, 10.434, 7.275], [2.188, 6.987, 9.685], [5.672, 6.67, 7.558], [6.789, 10.482, 5.654], [5.194, 10.15, 5.414], [1.361, 9.484, 10.229], [5.896, 8.787, 11.437], [5.534, 3.272, 6.32], [9.776, 6.971, 10.886], [0.074, 8.82, 5.618], [6.182, 8.06, 8.254], [6.534, 6.389, 6.227], [7.602, 4.289, 5.043], [2.514, 9.981, 5.712], [3.943, 3.288, 5.964], [4.099, 9.468, 9.647], [9.007, 8.393, 5.821], [4.29, 8.981, 11.221], [3.984, 0.674, 7.569], [2.973, 6.073, 6.133], [8.116, 2.613, 6.946], [3.692, 1.853, 5.21], [0.572, 4.158, 14.769], [1.721, 4.375, 9.226], [9.042, 3.619, 7.793], [3.614, 4.779, 5.31], [7.008, 1.477, 5.01], [5.002, 0.88, 15.31], [8.846, 6.849, 5.268], [10.082, 5.386, 10.569], [4.752, 5.465, 14.123], [8.65, 8.45, 7.419], [5.913, 5.393, 8.527], [3.948, 0.524, 9.17], [9.673, 1.063, 10.618], [9.43, 2.718, 10.778], [5.871, 2.158, 11.051], [5.584, 5.088, 10.089], [10.213, 7.722, 9.51], [6.113, 3.645, 10.5], [7.038, 2.917, 5.78], [7.894, 9.755, 9.579], [1.665, 5.462, 6.884], [7.296, 1.406, 11.033], [0.694, 6.502, 24.663], [4.752, 2.905, 21.049], [9.201, 4.777, 20.252], [8.334, 8.244, 22.654], [5.614, 1.248, 22.85], [2.758, 0.828, 18.027], [8.379, 2.992, 24.609], [4.301, 8.539, 18.571], [0.689, 3.003, 24.668], [5.504, 4.633, 20.436], [0.625, 7.41, 18.256], [8.698, 1.25, 20.505], [8.978, 3.466, 14.142], [0.687, 10.005, 24.67], [7.087, 4.743, 24.236], [7.357, 3.512, 17.828], [4.889, 4.155, 18.653], [0.304, 1.11, 19.482], [4.305, 9.981, 20.983], [9.25, 3.446, 18.541], [8.334, 4.741, 22.651], [8.379, 9.989, 24.615], [5.614, 4.748, 22.846], [1.836, 8.254, 24.241], [0.364, 1.25, 22.852], [8.42, 8.44, 20.513], [3.084, 8.26, 22.654], [9.1, 5.648, 13.928], [5.463, 0.631, 18.49], [8.334, 1.24, 22.656], [5.614, 8.251, 22.848], [2.074, 4.63, 17.255], [5.507, 1.031, 20.463], [0.362, 8.253, 22.854], [4.498, 2.999, 23.135], [7.085, 8.244, 24.239], [6.812, 7.291, 13.382], [9.334, 6.658, 20.99], [1.834, 1.253, 24.244], [8.384, 6.488, 24.609], [9.75, 2.998, 23.138], [0.656, 2.329, 16.806], [5.938, 2.996, 24.663], [3.13, 10.005, 24.614], [1.927, 7.595, 19.738], [7.318, 4.937, 19.533], [3.608, 8.13, 20.466], [3.977, 4.571, 16.95], [0.044, 4.393, 17.163], [10.597, 6.382, 16.47], [9.598, 10.002, 21.058], [6.021, 7.819, 17.743], [3.085, 4.751, 22.65], [3.135, 6.503, 24.604], [3.132, 3.006, 24.612], [9.752, 6.497, 23.137], [7.328, 6.83, 16.284], [8.403, 0.497, 18.524], [4.594, 6.4, 20.881], [9.748, 10.0, 23.141], [7.083, 1.243, 24.241], [7.093, 10.347, 20.718], [5.941, 6.497, 24.66], [4.502, 6.5, 23.132], [1.96, 5.292, 11.696], [0.364, 4.748, 22.852], [7.77, 1.687, 14.255], [6.902, 7.697, 19.427], [1.839, 4.751, 24.239], [4.497, 10.0, 23.139], [5.937, 9.996, 24.667], [3.085, 1.257, 22.657], [3.481, 10.118, 12.041], [7.034, 1.78, 16.841], [6.252, 6.022, 14.948], [7.029, 2.38, 19.767], [7.407, 9.653, 14.64], [1.663, 2.345, 14.923], [3.54, 10.071, 16.97], [8.67, 3.98, 16.175], [9.017, 10.25, 14.122], [5.09, 1.392, 9.868], [5.98, 4.07, 16.288], [4.262, 8.822, 15.922], [8.459, 9.804, 12.134], [1.639, 0.59, 11.497], [9.597, 3.002, 21.068], [10.524, 5.533, 18.903], [1.481, 9.128, 17.415], [5.815, 2.408, 14.643], [9.688, 8.566, 18.815], [0.601, 10.303, 12.824], [6.761, 9.504, 17.094], [3.662, 3.143, 15.432], [9.82, 8.49, 14.527], [9.783, -0.079, 16.279], [10.239, 1.788, 14.248], [0.554, 3.024, 10.983], [5.287, 2.13, 12.558], [4.818, 6.374, 16.752], [10.604, 0.341, 17.86], [0.271, 6.568, 14.22], [3.997, 5.211, 10.248], [2.19, 0.516, 15.42]]}, "run_times": ["melt and quench of 2 cells with the learned potential PET-MAD, 64 runs (176 atoms): 2,322 to 5,152 s each on 4 vCPUs (AMD EPYC, Intel Xeon).", "r²SCAN relaxation, 127 runs (176 atoms): 468 to 9,899 s each on 16 vCPUs (AMD EPYC, Intel Xeon).", "HSE06 single point, 4 runs (176 atoms): 691 to 1,403 s each on 16 vCPUs (AMD EPYC, Intel Xeon)."]}